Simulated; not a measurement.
{"film": "amorphous In–Zn oxide (In:Zn = 1:3)", "defect": "one added H", "method": "Plane-wave PAW DFT in VASP 6.6.1, with the potentials In_d, Ga_d_GW, Zn, O and H, at 450 eV, in a periodic amorphous cell of about 72 metal atoms, made self-consistent at the one k-point (¼, ¼, ¼). Each run begins with a rough one in PBEsol, which in a charged cell gives a BRMIX warning, as it starts from neutral atoms. Every run is a single point at a structure that r²SCAN relaxed in our DFT code, in a cell that a learned potential had quenched. A defect's structure is a minimum from a search about one site. It needn't be the lowest there, nor its charge the stable one. The cell has one defect for about 100 O, and a uniform background cancels any charge. Its O are matched to the perfect film's by the least movement, which also names any vacant site, and a distance from the defect is from the nearest of that site and its H. The O K edge is the absorption of X-rays by one O's 1s electron, in the dipole approximation, as the mean of three polarisations. The cell is made self-consistent, without spin, with a whole 1s electron or half of one taken from that O and from the cell, in the meta-GGA r²SCAN or LAK. With that density held, the empty levels are found at four special k-points. A line's energy is its level, plus the cost in total energy of the whole hole in the same functional, plus one constant for each method, which puts crystalline ZnO's highest peak at 537.6 eV, the median of seven published spectra, which span 1.1 eV. Lines are Gaussians, 1 eV wide at half height, and there are no vibrations or excitations of a second electron. Everything is for 528 to 548 eV. The edge is where the cross-section first reaches 0.25 Mb, the mean energy is weighted by it, and a peak is a maximum that stands out by 3% of the highest. An initial-state shift is the depth of r²SCAN's 1s level with no hole, less the mean in the perfect cell. For that, the levels of the half of the atoms that lie furthest from the defect are aligned with the perfect cell's. The O is the hydroxyl's, or at a vacancy the one within 4 Å whose level the vacancy changes most, up or down. It's compared with the O at the same site of the perfect film. A film's spectrum would be the mean over all its O. The initial-state shifts aren't corrected for the charged defect's periodic images or background. In, Ga and Zn count as bonded to O within 2.65, 2.35 and 2.5 Å, and to H within 2.45, 2.2 and 2.25, and H to O within 1.3.", "film's_making": "The film is modelled by 7 cubic, periodic and stoichiometric cells of 153 atoms, with no surface and no hydrogen of their own. A learned potential cooled each from a melt, at 30 K/ps from 1,900 to 700 K, at no pressure. Most compositions were cooled more slowly, but those like this one then tend to crystallise. 3 more of this film's cells were dropped for beginning to crystallise. r²SCAN relaxed the cells to zero pressure, though a cube keeps a shear stress of about 1 GPa, and aged them: it put a vacancy (neutral, and +2) or a proton at each O, or a hydride beside each metal atom, relaxed, undid that and relaxed again, and kept any form that was over 0.04 eV lower with no O–O or metal–metal bond. A wider search can still find lower ones. A sputtered or ALD film isn't made so, and its structure may differ.", "known_errors": "At three sites in r²SCAN with a whole hole, a 3×3×3 mesh in place of the four k-points changed the cross-section by 1% on average, and moved the edge and peaks by at most 0.1 eV, though a faint peak can come or go. No larger cell was tried, and no second code has repeated a spectrum.", "lab_check": "Six measured peaks of crystalline β-Ga₂O₃, In₂O₃ and Mg(OH)₂ were compared with our nearest ones. On the scale that we had fixed beforehand, from the highest peaks of ZnO and MgO, r²SCAN's with a whole hole were 1.0 eV off on average, or 30% of the peaks' spacing, which misses our bar of 15%. That matched different peaks of MgO, so after seeing the spectra we set the scale here on ZnO alone. On it the miss is 0.5 eV (15%) with a whole hole in either functional, which is no fresh test. Half a hole does as well on the oxides, but gives no separate first peak in the hydroxide. The heights weren't checked, and we found no measured spectrum of a film like these or of a defect.", "series": "O K edges: added H atoms in amorphous In–Zn oxide (In:Zn = 1:3)", "cell": {"name": "cell 2, site 122", "atoms_with_no_defect": "In18 Zn54 O81", "side_Å": 12.27, "film's_density_g/cm³": 6.03}, "charge": "+1", "hydrogen_is": "a hydroxyl", "atoms_within_4_Å_of_the_defect_or_described_below,_by_their_numbers_in_this_cell,_xyz_in_Å": "H 153: 0.00 0.00 0.00; O 138: 0.34 -0.23 0.92; O 86: -0.38 0.70 -1.44; Zn 46: 1.52 1.49 0.74; Zn 58: 0.95 -2.11 0.46; Zn 59: -1.31 0.28 2.01; Zn 48: 1.46 0.17 -2.09; Zn 21: -2.39 -0.32 -0.88; O 76: -2.33 1.10 0.48; Zn 18: -1.13 2.32 -0.53; O 97: 1.56 -1.66 -1.35; O 131: 2.68 1.02 -0.74; O 143: 0.17 2.87 0.85; Zn 68: -0.11 -2.12 -2.28; O 148: -1.93 -2.05 -1.70; Zn 34: -1.10 0.72 -3.25; O 103: -2.26 -1.42 2.30; O 82: -0.42 -3.49 0.57; O 145: -0.43 1.27 3.43; O 80: 2.65 -2.28 1.40; Zn 65: 3.11 -0.49 2.15; Zn 20: -1.01 -2.85 2.33; O 94: 0.06 -0.77 -3.82; O 83: 2.84 1.63 2.19", "O": "atom 138", "is": "a hydroxyl's O", "neighbours_(and_how_many_O_each_metal_has)": "Zn at 2.03 Å (4 O), Zn at 2.04 Å (4 O), Zn at 2.09 Å (4 O); H at 1.003 Å", "from_the_defect_Å": 1.0, "in_the_perfect_film": "Zn at 1.94 Å (4 O), Zn at 1.99 Å (4 O), Zn at 2.00 Å (4 O), Zn at 2.22 Å (5 O)", "moved_from_there_Å": 0.66, "initial-state_shift_in_r²SCAN_eV": 0.71, "of_which_the_change_from_the_perfect_film_eV": 0.97, "absorption_in_the_perfect_film": {"cross-section_in_Mb_at_every_0.5_eV_from_528_eV": {"r²SCAN, whole hole": "0.00 0.00 0.00 0.00 0.01 0.02 0.06 0.14 0.28 0.45 0.66 0.90 1.07 1.03 0.95 0.92 0.91 0.89 0.85 0.73 0.65 0.65 0.64 0.55 0.43 0.36 0.37 0.41 0.40 0.38 0.40 0.45 0.44 0.39 0.36 0.33 0.30 0.30 0.30 0.31 0.34", "r²SCAN, half a hole": "0.00 0.00 0.00 0.01 0.03 0.06 0.12 0.21 0.32 0.45 0.61 0.83 1.00 1.02 1.00 1.04 1.13 1.14 0.99 0.87 0.87 0.90 0.86 0.72 0.54 0.47 0.51 0.51 0.47 0.47 0.55 0.57 0.51 0.46 0.41 0.36 0.35 0.33 0.34 0.37 0.37", "LAK, whole hole": "0.00 0.00 0.00 0.00 0.01 0.03 0.07 0.16 0.30 0.46 0.66 0.92 1.06 1.00 0.93 0.90 0.86 0.83 0.80 0.70 0.63 0.63 0.62 0.53 0.42 0.35 0.35 0.39 0.39 0.36 0.37 0.42 0.43 0.38 0.35 0.32 0.30 0.29 0.29 0.31 0.34"}, "peaks_in_eV_(and_Mb)": {"r²SCAN, whole hole": "534.1 (1.07), 541.7 (0.41), 543.7 (0.46)", "r²SCAN, half a hole": "536.3 (1.16), 538.5 (0.90), 541.2 (0.52), 543.3 (0.57)", "LAK, whole hole": "534.0 (1.06), 541.7 (0.40), 543.8 (0.44)"}, "edge_eV": {"r²SCAN, whole hole": 531.91, "r²SCAN, half a hole": 531.7, "LAK, whole hole": 531.85}, "mean_energy_eV": {"r²SCAN, whole hole": 538.32, "r²SCAN, half a hole": 538.51, "LAK, whole hole": 538.28}}, "absorption_with_the_defect": {"cross-section_in_Mb_at_every_0.5_eV_from_528_eV": {"r²SCAN, whole hole": "0.00 0.00 0.00 0.00 0.00 0.00 0.00 0.00 0.01 0.04 0.09 0.20 0.35 0.52 0.70 0.83 0.88 0.91 0.95 1.01 1.19 1.36 1.42 1.38 1.16 0.93 0.77 0.63 0.53 0.40 0.36 0.37 0.35 0.33 0.31 0.31 0.32 0.31 0.31 0.35 0.35", "r²SCAN, half a hole": "0.00 0.00 0.00 0.00 0.00 0.00 0.00 0.01 0.04 0.07 0.14 0.22 0.32 0.44 0.57 0.67 0.71 0.71 0.74 0.88 1.10 1.14 1.17 1.29 1.37 1.43 1.38 1.20 0.92 0.67 0.59 0.56 0.52 0.48 0.46 0.44 0.39 0.37 0.40 0.42 0.40", "LAK, whole hole": "0.00 0.00 0.00 0.00 0.00 0.00 0.00 0.00 0.01 0.03 0.08 0.18 0.33 0.49 0.66 0.81 0.87 0.91 0.96 0.99 1.12 1.33 1.43 1.39 1.16 0.91 0.76 0.63 0.53 0.42 0.35 0.35 0.35 0.32 0.30 0.30 0.31 0.31 0.30 0.33 0.35"}, "peaks_in_eV_(and_Mb)": {"r²SCAN, whole hole": "539.1 (1.42)", "r²SCAN, half a hole": "540.6 (1.43)", "LAK, whole hole": "539.1 (1.43)"}, "edge_eV": {"r²SCAN, whole hole": 533.67, "r²SCAN, half a hole": 533.63, "LAK, whole hole": 533.75}, "mean_energy_eV": {"r²SCAN, whole hole": 539.49, "r²SCAN, half a hole": 540.16, "LAK, whole hole": 539.51}}, "change_from_the_perfect_film_eV": {"edge": {"r²SCAN, whole hole": 1.76, "r²SCAN, half a hole": 1.94, "LAK, whole hole": 1.9}, "mean energy": {"r²SCAN, whole hole": 1.16, "r²SCAN, half a hole": 1.65, "LAK, whole hole": 1.23}}, "run_times": ["r²SCAN ground state, with core levels and field gradients, in VASP, 2 runs (153 to 154 atoms): 330 to 414 s each on 16 vCPUs (AMD EPYC, Intel Xeon).", "r²SCAN single point with a core hole, and its absorption at that density, in VASP, 2 runs (153 to 154 atoms): 1,085 to 1,288 s each on 16 vCPUs (AMD EPYC).", "r²SCAN single point with half a core hole, and its absorption at that density, in VASP, 2 runs (153 to 154 atoms): 912 to 1,506 s each on 16 vCPUs (AMD EPYC).", "LAK single point with a core hole, and its absorption at that density, in VASP, 2 runs (153 to 154 atoms): 1,289 to 1,776 s each on 16 vCPUs (AMD EPYC, Intel Xeon).", "LAK ground state, with core levels and field gradients, in VASP, 2 runs (153 to 154 atoms): 425 to 454 s each on 16 vCPUs (AMD EPYC, Intel Xeon)."]}